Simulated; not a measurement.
{"material": "amorphous B₀.₆Ba₀.₄O₁.₃ on GaN", "family": "amorphous insulators on GaN and silicon carbide", "design": {"channel": "GaN", "host": "B", "guest": "Ba", "share": 0.4, "nitrogen": 0}, "what": "one periodic stack of amorphous B₀.₆Ba₀.₄O₁.₃ and GaN(0001), with two interfaces", "formula": "Ba20Ga120B30H18N120O74", "method": "Quenched from the melt with the learned potential PET-MAD, and partly relaxed in r²SCAN with the channel's inner planes held. The barriers use this stack's line-up, HSE06 edges for the channel, and dielectric-dependent PBE0 edges for the vibrating glass. The channel is two mirrored halves, whose backs are capped with hydrogen and face each other across a gap.", "check_against_measurements": {"summary": "Barriers for holes were compared with 18 photoemission values from three groups, mostly of simple oxides on GaN. A change of insulator within one group's values was 0.63 eV off, against 1.03 eV for predicting no change, but among the metal oxides alone it was hardly better than predicting no change. Barriers for electrons failed the same check (1.6 eV off, no better than no change), and oxynitrides, the interface's own dipole and the other properties are unchecked.", "properties": {"barrier for holes": {"bar": "missed, with an error in a change of 0.63 eV, where 0.5 was allowed and predicting no change gives 1.03", "least_change_taken_as_resolved": "0.65 eV"}}, "failed": {"barrier for electrons": "an error in a change of 1.63 eV, against a bar of 0.50 and 1.60 for predicting no change"}}, "known_limit": "Against 12 measured cases on GaN and SiC, ten of this method's conduction edges were within about 0.8 eV, as often high as low. MgO's was about 3 eV too low, and that of an oxide of Al and Ti 1.5 eV too high. So a change in the barrier for electrons between insulators was no better than predicting none.", "caveats": ["By our own rule, a cell is partly crystallised if its cations' strongest Bragg peak is over half a perfect crystal's. Glassy ones have 0.15 to 0.4 of it, and some lie between.", "The hybrid's gaps of these glasses can miss those of real films by about 2 eV either way. Silica's is 9.9 eV against a measured 8.9 (Afanas'ev and Stesmans, 2000), and MgO's barriers on GaN are 2.3 eV for holes and 0.1 for electrons, against a measured 1.2 and 2.8 (Supardan and colleagues, 2019)."], "quench_ps": 13.8, "partly_crystallised": false, "strongest_bragg_peak_of_the_cations": 0.182, "barriers_ev": {"electrons": 3.222, "holes": 0.559}, "r2scan_gap_at_one_k_point_ev": 0.708, "largest_force_left_ev_angstrom": 0.608, "structure_from_learned_potential": {"lattice_angstrom": [[9.567, 5.524, 0.0], [-9.567, 5.524, 0.0], [0.0, 0.0, 50.648]], "sites_fractional": [["Ga", 0.9898, 0.4922, 0.5557], ["Ga", 0.1712, 0.8375, 0.5548], ["Ga", 0.9966, 0.0013, 0.5541], ["Ga", 0.1725, 0.3564, 0.5552], ["Ga", 0.3164, 0.6449, 0.5548], ["Ga", 0.3377, 0.1743, 0.5536], ["Ga", 0.5058, 0.5061, 0.5522], ["Ga", 0.6586, 0.8279, 0.5525], ["Ga", 0.4922, 0.9945, 0.5532], ["Ga", 0.6659, 0.3323, 0.55], ["Ga", 0.8354, 0.6698, 0.554], ["Ga", 0.8345, 0.1611, 0.5553], ["N", 0.1577, 0.663, 0.5428], ["N", 0.3321, 0.0056, 0.5408], ["N", 0.1678, 0.1765, 0.5441], ["N", 0.3417, 0.5, 0.5387], ["N", 0.4866, 0.8233, 0.5421], ["N", 0.502, 0.3375, 0.5402], ["N", 0.6718, 0.6696, 0.5401], ["N", 0.8271, 0.9947, 0.5408], ["N", 0.6662, 0.1616, 0.5424], ["N", 0.8317, 0.5016, 0.5407], ["N", 0.0043, 0.8377, 0.5424], ["N", 0.9957, 0.331, 0.542], ["Ga", 0.1653, 0.6661, 0.5035], ["Ga", 0.3328, 0.0006, 0.5025], ["Ga", 0.167, 0.1689, 0.5038], ["Ga", 0.3342, 0.5, 0.5015], ["Ga", 0.4976, 0.831, 0.503], ["Ga", 0.4996, 0.3341, 0.5019], ["Ga", 0.6676, 0.6669, 0.5021], ["Ga", 0.8326, 0.9994, 0.5026], ["Ga", 0.6672, 0.1651, 0.5028], ["Ga", 0.8344, 0.5014, 0.5024], ["Ga", 0.0009, 0.834, 0.5032], ["Ga", 0.9996, 0.3332, 0.5032], ["N", 0.0, 0.5, 0.4901], ["N", 0.1667, 0.8333, 0.4901], ["N", 0.0, 0.0, 0.4901], ["N", 0.1667, 0.3333, 0.4901], ["N", 0.3333, 0.6667, 0.4901], ["N", 0.3333, 0.1667, 0.4901], ["N", 0.5, 0.5, 0.4901], ["N", 0.6667, 0.8333, 0.4901], ["N", 0.5, 0.0, 0.4901], ["N", 0.6667, 0.3333, 0.4901], ["N", 0.8333, 0.6667, 0.4901], ["N", 0.8333, 0.1667, 0.4901], ["Ga", 0.0, 0.5, 0.4514], ["Ga", 0.1667, 0.8333, 0.4514], ["Ga", 0.0, 0.0, 0.4514], ["Ga", 0.1667, 0.3333, 0.4514], ["Ga", 0.3333, 0.6667, 0.4514], ["Ga", 0.3333, 0.1667, 0.4514], ["Ga", 0.5, 0.5, 0.4514], ["Ga", 0.6667, 0.8333, 0.4514], ["Ga", 0.5, 0.0, 0.4514], ["Ga", 0.6667, 0.3333, 0.4514], ["Ga", 0.8333, 0.6667, 0.4514], ["Ga", 0.8333, 0.1667, 0.4514], ["N", 0.1667, 0.6667, 0.4388], ["N", 0.3333, 1.0, 0.4388], ["N", 0.1667, 0.1667, 0.4388], ["N", 0.3333, 0.5, 0.4388], ["N", 0.5, 0.8333, 0.4388], ["N", 0.5, 0.3333, 0.4388], ["N", 0.6667, 0.6667, 0.4388], ["N", 0.8333, 1.0, 0.4388], ["N", 0.6667, 0.1667, 0.4388], ["N", 0.8333, 0.5, 0.4388], ["N", 0.0, 0.8333, 0.4388], ["N", 1.0, 0.3333, 0.4388], ["Ga", 0.1667, 0.6667, 0.4001], ["Ga", 0.3333, 1.0, 0.4001], ["Ga", 0.1667, 0.1667, 0.4001], ["Ga", 0.3333, 0.5, 0.4001], ["Ga", 0.5, 0.8333, 0.4001], ["Ga", 0.5, 0.3333, 0.4001], ["Ga", 0.6667, 0.6667, 0.4001], ["Ga", 0.8333, 1.0, 0.4001], ["Ga", 0.6667, 0.1667, 0.4001], ["Ga", 0.8333, 0.5, 0.4001], ["Ga", 0.0, 0.8333, 0.4001], ["Ga", 1.0, 0.3333, 0.4001], ["N", 0.0, 0.5, 0.3875], ["N", 0.1667, 0.8333, 0.3875], ["N", 0.0, 0.0, 0.3875], ["N", 0.1667, 0.3333, 0.3875], ["N", 0.3333, 0.6667, 0.3875], ["N", 0.3333, 0.1667, 0.3875], ["N", 0.5, 0.5, 0.3875], ["N", 0.6667, 0.8333, 0.3875], ["N", 0.5, 0.0, 0.3875], ["N", 0.6667, 0.3333, 0.3875], ["N", 0.8333, 0.6667, 0.3875], ["N", 0.8333, 0.1667, 0.3875], ["Ga", 0.0, 0.5, 0.3489], ["Ga", 0.1667, 0.8333, 0.3489], ["Ga", 0.0, 0.0, 0.3489], ["Ga", 0.1667, 0.3333, 0.3489], ["Ga", 0.3333, 0.6667, 0.3489], ["Ga", 0.3333, 0.1667, 0.3489], ["Ga", 0.5, 0.5, 0.3489], ["Ga", 0.6667, 0.8333, 0.3489], ["Ga", 0.5, 0.0, 0.3489], ["Ga", 0.6667, 0.3333, 0.3489], ["Ga", 0.8333, 0.6667, 0.3489], ["Ga", 0.8333, 0.1667, 0.3489], ["N", 0.1667, 0.6667, 0.3362], ["N", 0.3333, 1.0, 0.3362], ["N", 0.1667, 0.1667, 0.3362], ["N", 0.3333, 0.5, 0.3362], ["N", 0.5, 0.8333, 0.3362], ["N", 0.5, 0.3333, 0.3362], ["N", 0.6667, 0.6667, 0.3362], ["N", 0.8333, 1.0, 0.3362], ["N", 0.6667, 0.1667, 0.3362], ["N", 0.8333, 0.5, 0.3362], ["N", 0.0, 0.8333, 0.3362], ["N", 1.0, 0.3333, 0.3362], ["H", 0.3333, 1.0, 0.3161], ["H", 0.1667, 0.1667, 0.3161], ["H", 0.3333, 0.5, 0.3161], ["H", 0.5, 0.8333, 0.3161], ["H", 0.6667, 0.6667, 0.3161], ["H", 0.6667, 0.1667, 0.3161], ["H", 0.8333, 0.5, 0.3161], ["H", 0.0, 0.8333, 0.3161], ["H", 1.0, 0.3333, 0.3161], ["Ga", 0.007, 0.5047, 0.9989], ["Ga", 0.1657, 0.8278, 0.9989], ["Ga", 0.0011, 0.0046, 0.9995], ["Ga", 0.1649, 0.3307, 0.9984], ["Ga", 0.3434, 0.6709, 0.9989], ["Ga", 0.3363, 0.1668, 0.0065], ["Ga", 0.5002, 0.5056, 0.9981], ["Ga", 0.6678, 0.832, 0.9991], ["Ga", 0.5243, 0.0096, 0.9999], ["Ga", 0.6736, 0.3442, 0.0008], ["Ga", 0.833, 0.6653, 0.0024], ["Ga", 0.8115, 0.1555, 0.9993], ["N", 0.175, 0.6683, 0.0124], ["N", 0.3407, 0.9988, 0.0094], ["N", 0.1689, 0.1672, 0.0131], ["N", 0.3293, 0.4966, 0.0118], ["N", 0.5049, 0.8366, 0.0132], ["N", 0.5006, 0.3387, 0.0118], ["N", 0.6659, 0.665, 0.0136], ["N", 0.8332, 0.0, 0.0121], ["N", 0.6668, 0.1817, 0.0156], ["N", 0.8428, 0.5039, 0.0138], ["N", 0.003, 0.838, 0.0117], ["N", 0.9925, 0.3267, 0.0097], ["Ga", 0.1681, 0.6662, 0.0509], ["Ga", 0.3346, 0.9975, 0.0512], ["Ga", 0.1651, 0.167, 0.052], ["Ga", 0.3328, 0.4996, 0.0505], ["Ga", 0.5006, 0.8331, 0.0512], ["Ga", 0.5025, 0.3367, 0.0516], ["Ga", 0.6661, 0.6667, 0.0514], ["Ga", 0.8325, 0.9995, 0.0508], ["Ga", 0.6671, 0.1686, 0.0526], ["Ga", 0.8351, 0.5001, 0.0517], ["Ga", 0.0004, 0.8343, 0.0509], ["Ga", 0.9982, 0.3323, 0.0499], ["N", 0.0, 0.5, 0.0639], ["N", 0.1667, 0.8333, 0.0639], ["N", 0.0, 0.0, 0.0639], ["N", 0.1667, 0.3333, 0.0639], ["N", 0.3333, 0.6667, 0.0639], ["N", 0.3333, 0.1667, 0.0639], ["N", 0.5, 0.5, 0.0639], ["N", 0.6667, 0.8333, 0.0639], ["N", 0.5, 0.0, 0.0639], ["N", 0.6667, 0.3333, 0.0639], ["N", 0.8333, 0.6667, 0.0639], ["N", 0.8333, 0.1667, 0.0639], ["Ga", 0.0, 0.5, 0.1026], ["Ga", 0.1667, 0.8333, 0.1026], ["Ga", 0.0, 0.0, 0.1026], ["Ga", 0.1667, 0.3333, 0.1026], ["Ga", 0.3333, 0.6667, 0.1026], ["Ga", 0.3333, 0.1667, 0.1026], ["Ga", 0.5, 0.5, 0.1026], ["Ga", 0.6667, 0.8333, 0.1026], ["Ga", 0.5, 0.0, 0.1026], ["Ga", 0.6667, 0.3333, 0.1026], ["Ga", 0.8333, 0.6667, 0.1026], ["Ga", 0.8333, 0.1667, 0.1026], ["N", 0.1667, 0.6667, 0.1152], ["N", 0.3333, 1.0, 0.1152], ["N", 0.1667, 0.1667, 0.1152], ["N", 0.3333, 0.5, 0.1152], ["N", 0.5, 0.8333, 0.1152], ["N", 0.5, 0.3333, 0.1152], ["N", 0.6667, 0.6667, 0.1152], ["N", 0.8333, 1.0, 0.1152], ["N", 0.6667, 0.1667, 0.1152], ["N", 0.8333, 0.5, 0.1152], ["N", 0.0, 0.8333, 0.1152], ["N", 1.0, 0.3333, 0.1152], ["Ga", 0.1667, 0.6667, 0.1538], ["Ga", 0.3333, 1.0, 0.1538], ["Ga", 0.1667, 0.1667, 0.1538], ["Ga", 0.3333, 0.5, 0.1538], ["Ga", 0.5, 0.8333, 0.1538], ["Ga", 0.5, 0.3333, 0.1538], ["Ga", 0.6667, 0.6667, 0.1538], ["Ga", 0.8333, 1.0, 0.1538], ["Ga", 0.6667, 0.1667, 0.1538], ["Ga", 0.8333, 0.5, 0.1538], ["Ga", 0.0, 0.8333, 0.1538], ["Ga", 1.0, 0.3333, 0.1538], ["N", 0.0, 0.5, 0.1665], ["N", 0.1667, 0.8333, 0.1665], ["N", 0.0, 0.0, 0.1665], ["N", 0.1667, 0.3333, 0.1665], ["N", 0.3333, 0.6667, 0.1665], ["N", 0.3333, 0.1667, 0.1665], ["N", 0.5, 0.5, 0.1665], ["N", 0.6667, 0.8333, 0.1665], ["N", 0.5, 0.0, 0.1665], ["N", 0.6667, 0.3333, 0.1665], ["N", 0.8333, 0.6667, 0.1665], ["N", 0.8333, 0.1667, 0.1665], ["Ga", 0.0, 0.5, 0.2051], ["Ga", 0.1667, 0.8333, 0.2051], ["Ga", 0.0, 0.0, 0.2051], ["Ga", 0.1667, 0.3333, 0.2051], ["Ga", 0.3333, 0.6667, 0.2051], ["Ga", 0.3333, 0.1667, 0.2051], ["Ga", 0.5, 0.5, 0.2051], ["Ga", 0.6667, 0.8333, 0.2051], ["Ga", 0.5, 0.0, 0.2051], ["Ga", 0.6667, 0.3333, 0.2051], ["Ga", 0.8333, 0.6667, 0.2051], ["Ga", 0.8333, 0.1667, 0.2051], ["N", 0.1667, 0.6667, 0.2178], ["N", 0.3333, 1.0, 0.2178], ["N", 0.1667, 0.1667, 0.2178], ["N", 0.3333, 0.5, 0.2178], ["N", 0.5, 0.8333, 0.2178], ["N", 0.5, 0.3333, 0.2178], ["N", 0.6667, 0.6667, 0.2178], ["N", 0.8333, 1.0, 0.2178], ["N", 0.6667, 0.1667, 0.2178], ["N", 0.8333, 0.5, 0.2178], ["N", 0.0, 0.8333, 0.2178], ["N", 1.0, 0.3333, 0.2178], ["H", 0.3333, 1.0, 0.2379], ["H", 0.1667, 0.1667, 0.2379], ["H", 0.3333, 0.5, 0.2379], ["H", 0.5, 0.8333, 0.2379], ["H", 0.6667, 0.6667, 0.2379], ["H", 0.6667, 0.1667, 0.2379], ["H", 0.8333, 0.5, 0.2379], ["H", 0.0, 0.8333, 0.2379], ["H", 1.0, 0.3333, 0.2379], ["B", 0.202, 0.1218, 0.7698], ["O", 0.3649, 0.4811, 0.6812], ["O", 0.933, 0.8185, 0.8788], ["O", 0.4224, 0.2727, 0.7175], ["Ba", 0.0764, 0.6262, 0.6314], ["O", 0.4286, 0.0839, 0.7393], ["O", 0.2601, 0.5728, 0.7743], ["O", 0.4975, 0.5302, 0.9621], ["O", 0.1358, 0.7942, 0.9632], ["O", 0.8197, 0.6297, 0.967], ["Ba", 0.9456, 0.8466, 0.8135], ["B", 0.3428, 0.925, 0.6035], ["O", 0.4787, 0.9579, 0.8024], ["O", 0.6039, 0.1962, 0.9067], ["B", 0.7468, 0.5072, 0.953], ["O", 0.518, 0.6839, 0.9255], ["B", 0.2852, 0.5398, 0.6773], ["O", 0.6253, 0.7878, 0.5884], ["B", 0.3329, 0.5855, 0.7943], ["O", 0.6783, 0.3748, 0.9647], ["O", 0.2116, 0.8552, 0.5909], ["O", 0.5223, 0.5756, 0.7505], ["O", 0.2627, 0.6493, 0.8757], ["B", 0.7829, 0.4015, 0.6021], ["O", 0.6641, 0.7887, 0.7022], ["B", 0.0399, 0.6236, 0.833], ["O", 0.6923, 0.6843, 0.6215], ["O", 0.7382, 0.7774, 0.7701], ["O", 0.9048, 0.574, 0.8239], ["O", 0.8401, 0.6637, 0.5899], ["B", 0.6481, 0.3597, 0.6435], ["O", 0.5285, 0.8772, 0.6768], ["B", 0.8769, 0.617, 0.756], ["O", 0.5166, 0.5322, 0.8922], ["Ba", 0.4852, 0.3267, 0.9208], ["B", 0.3995, 0.19, 0.7391], ["O", 0.7734, 0.416, 0.6287], ["O", 0.0146, 0.8281, 0.7084], ["O", 0.109, 0.1502, 0.7576], ["B", 0.8308, 0.1819, 0.6814], ["O", 0.1725, 0.0162, 0.7862], ["O", 0.0805, 0.6623, 0.6845], ["O", 0.2145, 0.5039, 0.5815], ["B", 0.0897, 0.6686, 0.9499], ["O", 0.8268, 0.3331, 0.8126], ["O", 0.2364, 0.5768, 0.701], ["B", 0.2178, 0.1738, 0.856], ["O", 0.6645, 0.0587, 0.9734], ["O", 0.8906, 0.1932, 0.703], ["O", 0.7256, 0.1276, 0.8774], ["B", 0.7756, 0.0348, 0.7886], ["O", 0.7301, 0.7466, 0.8505], ["B", 0.6291, 0.6754, 0.7609], ["O", 0.0414, 0.5389, 0.9626], ["O", 0.3333, 0.2289, 0.868], ["B", 0.5986, 0.1083, 0.8865], ["O", 0.0895, 0.6692, 0.9232], ["Ba", 0.311, 0.4162, 0.6261], ["Ba", 0.5327, 0.4907, 0.8412], ["B", 0.798, 0.4364, 0.8168], ["O", 0.1928, 0.9231, 0.6819], ["O", 0.4686, 0.9802, 0.5893], ["Ba", 0.2654, 0.3894, 0.735], ["O", 0.6681, 0.419, 0.8136], ["Ba", 0.8686, 0.3615, 0.916], ["Ba", 0.5344, 0.8689, 0.8399], ["B", 0.5822, 0.6551, 0.9045], ["O", 0.0701, 0.2114, 0.6166], ["O", 0.9809, 0.0112, 0.59], ["O", 0.0646, 0.5256, 0.846], ["O", 0.4056, 0.5988, 0.8145], ["B", 0.027, 0.1698, 0.9536], ["O", 0.3478, 0.2188, 0.7626], ["B", 0.9712, 0.1261, 0.5997], ["Ba", 0.6628, 0.9698, 0.9276], ["Ba", 0.2618, 0.8438, 0.7741], ["O", 0.7133, 0.7684, 0.8975], ["O", 0.3975, 0.6852, 0.964], ["O", 0.2441, 0.5623, 0.6535], ["Ba", 0.2438, 0.5236, 0.9243], ["O", 0.7601, 0.1628, 0.6606], ["Ba", 0.2087, 0.849, 0.8786], ["B", 0.6151, 0.6682, 0.5988], ["O", 0.0073, 0.0405, 0.9633], ["B", 0.144, 0.5333, 0.8687], ["O", 0.654, 0.7873, 0.9639], ["O", 0.9752, 0.7068, 0.7698], ["B", 0.1201, 0.7951, 0.6992], ["O", 0.3482, 0.9345, 0.6298], ["O", 0.7463, 0.5155, 0.9264], ["O", 0.0487, 0.0353, 0.6827], ["B", 0.0806, 0.9432, 0.6907], ["O", 0.7784, 0.5264, 0.7422], ["Ba", 0.1302, 0.0048, 0.6322], ["O", 0.525, 0.5368, 0.5891], ["O", 0.9047, 0.443, 0.59], ["B", 0.52, 0.6702, 0.9555], ["B", 0.798, 0.7772, 0.8737], ["O", 0.8573, 0.1404, 0.5913], ["O", 0.3904, 0.2118, 0.5897], ["B", 0.5152, 0.2767, 0.6016], ["Ba", 0.6271, 0.965, 0.6264], ["O", 0.5225, 0.2977, 0.6282], ["Ba", 0.6189, 0.5207, 0.7027], ["O", 0.9316, 0.7575, 0.6325], ["O", 0.7622, 0.0725, 0.7659], ["O", 0.6398, 0.3589, 0.6691], ["Ba", 0.9291, 0.2356, 0.844], ["O", 0.8002, 0.0073, 0.8116], ["O", 0.1333, 0.76, 0.8311], ["O", 0.9353, 0.1731, 0.9368], ["O", 0.1029, 0.1202, 0.844], ["O", 0.0813, 0.4122, 0.8833], ["B", 0.5926, 0.8299, 0.6899], ["B", 0.1779, 0.6588, 0.7013], ["Ba", 0.4703, 0.0916, 0.6891], ["Ba", 0.8958, 0.989, 0.731], ["O", 0.649, 0.328, 0.5885], ["O", 0.4758, 0.9919, 0.8799], ["Ba", 0.9253, 0.8108, 0.9307], ["B", 0.8278, 0.7062, 0.6151], ["O", 0.1464, 0.2938, 0.9622], ["Ba", 0.5979, 0.1926, 0.7829], ["O", 0.2109, 0.7714, 0.7178]]}, "structure_after_r2scan": {"lattice_angstrom": [[9.567, 5.524, 0.0], [-9.567, 5.524, 0.0], [0.0, 0.0, 50.648]], "sites_fractional": [["Ga", 0.9907, 0.4914, 0.5561], ["Ga", 0.1729, 0.8372, 0.555], ["Ga", 0.9974, 0.0004, 0.5544], ["Ga", 0.1734, 0.3563, 0.5551], ["Ga", 0.3173, 0.6447, 0.5551], ["Ga", 0.3389, 0.174, 0.5537], ["Ga", 0.5069, 0.5064, 0.5524], ["Ga", 0.6597, 0.828, 0.5531], ["Ga", 0.4939, 0.9947, 0.5538], ["Ga", 0.6671, 0.3323, 0.5504], ["Ga", 0.8368, 0.6693, 0.5541], ["Ga", 0.8356, 0.1606, 0.5555], ["N", 0.1585, 0.6624, 0.5428], ["N", 0.334, 0.0055, 0.5409], ["N", 0.1688, 0.1762, 0.5441], ["N", 0.3428, 0.5003, 0.5387], ["N", 0.488, 0.8236, 0.5423], ["N", 0.5034, 0.3377, 0.5403], ["N", 0.6731, 0.6701, 0.5403], ["N", 0.828, 0.9943, 0.5409], ["N", 0.6674, 0.1618, 0.5425], ["N", 0.8327, 0.501, 0.5407], ["N", 0.0058, 0.8375, 0.5424], ["N", 0.9965, 0.3306, 0.542], ["Ga", 0.1653, 0.6659, 0.5036], ["Ga", 0.3331, 0.0005, 0.5027], ["Ga", 0.1671, 0.169, 0.5039], ["Ga", 0.3345, 0.5001, 0.5016], ["Ga", 0.4976, 0.831, 0.5033], ["Ga", 0.4998, 0.3343, 0.502], ["Ga", 0.6678, 0.6672, 0.5023], ["Ga", 0.8325, 0.9992, 0.5028], ["Ga", 0.6673, 0.1649, 0.503], ["Ga", 0.8345, 0.5014, 0.5025], ["Ga", 0.0011, 0.834, 0.5034], ["Ga", 0.9995, 0.3332, 0.5033], ["N", 0.0, 0.5, 0.4901], ["N", 0.1667, 0.8333, 0.4901], ["N", 0.0, 0.0, 0.4901], ["N", 0.1667, 0.3333, 0.4901], ["N", 0.3333, 0.6667, 0.4901], ["N", 0.3333, 0.1667, 0.4901], ["N", 0.5, 0.5, 0.4901], ["N", 0.6667, 0.8333, 0.4901], ["N", 0.5, 0.0, 0.4901], ["N", 0.6667, 0.3333, 0.4901], ["N", 0.8333, 0.6667, 0.4901], ["N", 0.8333, 0.1667, 0.4901], ["Ga", 0.0, 0.5, 0.4514], ["Ga", 0.1667, 0.8333, 0.4514], ["Ga", 0.0, 0.0, 0.4514], ["Ga", 0.1667, 0.3333, 0.4514], ["Ga", 0.3333, 0.6667, 0.4514], ["Ga", 0.3333, 0.1667, 0.4514], ["Ga", 0.5, 0.5, 0.4514], ["Ga", 0.6667, 0.8333, 0.4514], ["Ga", 0.5, 0.0, 0.4514], ["Ga", 0.6667, 0.3333, 0.4514], ["Ga", 0.8333, 0.6667, 0.4514], ["Ga", 0.8333, 0.1667, 0.4514], ["N", 0.1667, 0.6667, 0.4388], ["N", 0.3333, 1.0, 0.4388], ["N", 0.1667, 0.1667, 0.4388], ["N", 0.3333, 0.5, 0.4388], ["N", 0.5, 0.8333, 0.4388], ["N", 0.5, 0.3333, 0.4388], ["N", 0.6667, 0.6667, 0.4388], ["N", 0.8333, 1.0, 0.4388], ["N", 0.6667, 0.1667, 0.4388], ["N", 0.8333, 0.5, 0.4388], ["N", 0.0, 0.8333, 0.4388], ["N", 1.0, 0.3333, 0.4388], ["Ga", 0.1667, 0.6667, 0.4001], ["Ga", 0.3333, 1.0, 0.4001], ["Ga", 0.1667, 0.1667, 0.4001], ["Ga", 0.3333, 0.5, 0.4001], ["Ga", 0.5, 0.8333, 0.4001], ["Ga", 0.5, 0.3333, 0.4001], ["Ga", 0.6667, 0.6667, 0.4001], ["Ga", 0.8333, 1.0, 0.4001], ["Ga", 0.6667, 0.1667, 0.4001], ["Ga", 0.8333, 0.5, 0.4001], ["Ga", 0.0, 0.8333, 0.4001], ["Ga", 1.0, 0.3333, 0.4001], ["N", 0.0, 0.5, 0.3875], ["N", 0.1667, 0.8333, 0.3875], ["N", 0.0, 0.0, 0.3875], ["N", 0.1667, 0.3333, 0.3875], ["N", 0.3333, 0.6667, 0.3875], ["N", 0.3333, 0.1667, 0.3875], ["N", 0.5, 0.5, 0.3875], ["N", 0.6667, 0.8333, 0.3875], ["N", 0.5, 0.0, 0.3875], ["N", 0.6667, 0.3333, 0.3875], ["N", 0.8333, 0.6667, 0.3875], ["N", 0.8333, 0.1667, 0.3875], ["Ga", 0.0, 0.5, 0.3489], ["Ga", 0.1667, 0.8333, 0.3489], ["Ga", 0.0, 0.0, 0.3489], ["Ga", 0.1667, 0.3333, 0.3489], ["Ga", 0.3333, 0.6667, 0.3489], ["Ga", 0.3333, 0.1667, 0.3489], ["Ga", 0.5, 0.5, 0.3489], ["Ga", 0.6667, 0.8333, 0.3489], ["Ga", 0.5, 0.0, 0.3489], ["Ga", 0.6667, 0.3333, 0.3489], ["Ga", 0.8333, 0.6667, 0.3489], ["Ga", 0.8333, 0.1667, 0.3489], ["N", 0.1667, 0.6667, 0.3362], ["N", 0.3333, 1.0, 0.3362], ["N", 0.1667, 0.1667, 0.3362], ["N", 0.3333, 0.5, 0.3362], ["N", 0.5, 0.8333, 0.3362], ["N", 0.5, 0.3333, 0.3362], ["N", 0.6667, 0.6667, 0.3362], ["N", 0.8333, 1.0, 0.3362], ["N", 0.6667, 0.1667, 0.3362], ["N", 0.8333, 0.5, 0.3362], ["N", 0.0, 0.8333, 0.3362], ["N", 1.0, 0.3333, 0.3362], ["H", 0.3333, 1.0, 0.3161], ["H", 0.1667, 0.1667, 0.3161], ["H", 0.3333, 0.5, 0.3161], ["H", 0.5, 0.8333, 0.3161], ["H", 0.6667, 0.6667, 0.3161], ["H", 0.6667, 0.1667, 0.3161], ["H", 0.8333, 0.5, 0.3161], ["H", 0.0, 0.8333, 0.3161], ["H", 1.0, 0.3333, 0.3161], ["Ga", 0.0053, 0.5028, 0.9987], ["Ga", 0.1634, 0.8249, 0.9984], ["Ga", 0.9987, 0.0023, 0.9991], ["Ga", 0.1632, 0.3287, 0.9984], ["Ga", 0.3402, 0.6684, 0.9989], ["Ga", 0.3345, 0.1655, 0.0067], ["Ga", 0.498, 0.5042, 0.9983], ["Ga", 0.6654, 0.8306, 0.9988], ["Ga", 0.5229, 0.0076, 0.9996], ["Ga", 0.6721, 0.343, 0.0007], ["Ga", 0.8307, 0.6634, 0.0015], ["Ga", 0.8101, 0.1539, 0.9989], ["N", 0.1727, 0.6665, 0.0125], ["N", 0.3386, 0.997, 0.0093], ["N", 0.1666, 0.1647, 0.0131], ["N", 0.3274, 0.4948, 0.0121], ["N", 0.5027, 0.8347, 0.0132], ["N", 0.4993, 0.3374, 0.012], ["N", 0.6649, 0.6639, 0.0134], ["N", 0.8314, 0.9984, 0.0121], ["N", 0.6654, 0.1801, 0.0155], ["N", 0.8414, 0.503, 0.0136], ["N", 0.0012, 0.8359, 0.0115], ["N", 0.9913, 0.3254, 0.0098], ["Ga", 0.1678, 0.666, 0.0507], ["Ga", 0.3344, 0.9969, 0.0509], ["Ga", 0.1645, 0.1668, 0.0518], ["Ga", 0.3324, 0.4994, 0.0505], ["Ga", 0.5004, 0.8328, 0.0511], ["Ga", 0.5024, 0.3367, 0.0515], ["Ga", 0.6662, 0.6667, 0.0512], ["Ga", 0.8322, 0.9993, 0.0506], ["Ga", 0.6671, 0.1685, 0.0524], ["Ga", 0.8351, 0.5002, 0.0514], ["Ga", 0.9999, 0.8338, 0.0505], ["Ga", 0.9977, 0.3321, 0.0497], ["N", 0.0, 0.5, 0.0639], ["N", 0.1667, 0.8333, 0.0639], ["N", 0.0, 0.0, 0.0639], ["N", 0.1667, 0.3333, 0.0639], ["N", 0.3333, 0.6667, 0.0639], ["N", 0.3333, 0.1667, 0.0639], ["N", 0.5, 0.5, 0.0639], ["N", 0.6667, 0.8333, 0.0639], ["N", 0.5, 0.0, 0.0639], ["N", 0.6667, 0.3333, 0.0639], ["N", 0.8333, 0.6667, 0.0639], ["N", 0.8333, 0.1667, 0.0639], ["Ga", 0.0, 0.5, 0.1026], ["Ga", 0.1667, 0.8333, 0.1026], ["Ga", 0.0, 0.0, 0.1026], ["Ga", 0.1667, 0.3333, 0.1026], ["Ga", 0.3333, 0.6667, 0.1026], ["Ga", 0.3333, 0.1667, 0.1026], ["Ga", 0.5, 0.5, 0.1026], ["Ga", 0.6667, 0.8333, 0.1026], ["Ga", 0.5, 0.0, 0.1026], ["Ga", 0.6667, 0.3333, 0.1026], ["Ga", 0.8333, 0.6667, 0.1026], ["Ga", 0.8333, 0.1667, 0.1026], ["N", 0.1667, 0.6667, 0.1152], ["N", 0.3333, 1.0, 0.1152], ["N", 0.1667, 0.1667, 0.1152], ["N", 0.3333, 0.5, 0.1152], ["N", 0.5, 0.8333, 0.1152], ["N", 0.5, 0.3333, 0.1152], ["N", 0.6667, 0.6667, 0.1152], ["N", 0.8333, 1.0, 0.1152], ["N", 0.6667, 0.1667, 0.1152], ["N", 0.8333, 0.5, 0.1152], ["N", 0.0, 0.8333, 0.1152], ["N", 1.0, 0.3333, 0.1152], ["Ga", 0.1667, 0.6667, 0.1538], ["Ga", 0.3333, 1.0, 0.1538], ["Ga", 0.1667, 0.1667, 0.1538], ["Ga", 0.3333, 0.5, 0.1538], ["Ga", 0.5, 0.8333, 0.1538], ["Ga", 0.5, 0.3333, 0.1538], ["Ga", 0.6667, 0.6667, 0.1538], ["Ga", 0.8333, 1.0, 0.1538], ["Ga", 0.6667, 0.1667, 0.1538], ["Ga", 0.8333, 0.5, 0.1538], ["Ga", 0.0, 0.8333, 0.1538], ["Ga", 1.0, 0.3333, 0.1538], ["N", 0.0, 0.5, 0.1665], ["N", 0.1667, 0.8333, 0.1665], ["N", 0.0, 0.0, 0.1665], ["N", 0.1667, 0.3333, 0.1665], ["N", 0.3333, 0.6667, 0.1665], ["N", 0.3333, 0.1667, 0.1665], ["N", 0.5, 0.5, 0.1665], ["N", 0.6667, 0.8333, 0.1665], ["N", 0.5, 0.0, 0.1665], ["N", 0.6667, 0.3333, 0.1665], ["N", 0.8333, 0.6667, 0.1665], ["N", 0.8333, 0.1667, 0.1665], ["Ga", 0.0, 0.5, 0.2051], ["Ga", 0.1667, 0.8333, 0.2051], ["Ga", 0.0, 0.0, 0.2051], ["Ga", 0.1667, 0.3333, 0.2051], ["Ga", 0.3333, 0.6667, 0.2051], ["Ga", 0.3333, 0.1667, 0.2051], ["Ga", 0.5, 0.5, 0.2051], ["Ga", 0.6667, 0.8333, 0.2051], ["Ga", 0.5, 0.0, 0.2051], ["Ga", 0.6667, 0.3333, 0.2051], ["Ga", 0.8333, 0.6667, 0.2051], ["Ga", 0.8333, 0.1667, 0.2051], ["N", 0.1667, 0.6667, 0.2178], ["N", 0.3333, 1.0, 0.2178], ["N", 0.1667, 0.1667, 0.2178], ["N", 0.3333, 0.5, 0.2178], ["N", 0.5, 0.8333, 0.2178], ["N", 0.5, 0.3333, 0.2178], ["N", 0.6667, 0.6667, 0.2178], ["N", 0.8333, 1.0, 0.2178], ["N", 0.6667, 0.1667, 0.2178], ["N", 0.8333, 0.5, 0.2178], ["N", 0.0, 0.8333, 0.2178], ["N", 1.0, 0.3333, 0.2178], ["H", 0.3333, 1.0, 0.2379], ["H", 0.1667, 0.1667, 0.2379], ["H", 0.3333, 0.5, 0.2379], ["H", 0.5, 0.8333, 0.2379], ["H", 0.6667, 0.6667, 0.2379], ["H", 0.6667, 0.1667, 0.2379], ["H", 0.8333, 0.5, 0.2379], ["H", 0.0, 0.8333, 0.2379], ["H", 1.0, 0.3333, 0.2379], ["B", 0.1749, 0.1051, 0.7697], ["O", 0.37, 0.4721, 0.679], ["O", 0.9158, 0.8027, 0.8769], ["O", 0.4032, 0.2502, 0.7171], ["Ba", 0.0871, 0.6268, 0.6313], ["O", 0.4133, 0.0696, 0.7412], ["O", 0.2482, 0.5611, 0.7717], ["O", 0.4911, 0.5246, 0.9624], ["O", 0.1354, 0.7895, 0.9628], ["O", 0.818, 0.6279, 0.9662], ["Ba", 0.9249, 0.8243, 0.8138], ["B", 0.3473, 0.9227, 0.604], ["O", 0.4655, 0.9519, 0.8026], ["O", 0.5972, 0.1846, 0.9069], ["B", 0.7434, 0.5039, 0.9525], ["O", 0.5092, 0.6767, 0.9257], ["B", 0.2986, 0.5404, 0.6759], ["O", 0.6273, 0.788, 0.5891], ["B", 0.3231, 0.5773, 0.7914], ["O", 0.6743, 0.3723, 0.9647], ["O", 0.2165, 0.8545, 0.5909], ["O", 0.5068, 0.5497, 0.75], ["O", 0.2607, 0.6359, 0.8738], ["B", 0.7834, 0.394, 0.6028], ["O", 0.6564, 0.7664, 0.7029], ["B", 0.0145, 0.611, 0.8359], ["O", 0.695, 0.6818, 0.6216], ["O", 0.7224, 0.7507, 0.77], ["O", 0.8785, 0.5616, 0.8272], ["O", 0.8421, 0.661, 0.5899], ["B", 0.6455, 0.3413, 0.6442], ["O", 0.5233, 0.8521, 0.6759], ["B", 0.8589, 0.5791, 0.7576], ["O", 0.4987, 0.513, 0.8939], ["Ba", 0.4744, 0.307, 0.923], ["B", 0.3785, 0.1715, 0.7394], ["O", 0.7723, 0.3979, 0.6296], ["O", 0.019, 0.8132, 0.7094], ["O", 0.0826, 0.1407, 0.7596], ["B", 0.8657, 0.1778, 0.6869], ["O", 0.1436, 0.9929, 0.7845], ["O", 0.0899, 0.655, 0.6846], ["O", 0.2147, 0.5026, 0.5815], ["B", 0.0879, 0.6624, 0.9496], ["O", 0.8145, 0.3286, 0.8131], ["O", 0.2589, 0.5834, 0.6998], ["B", 0.1628, 0.1194, 0.8718], ["O", 0.6631, 0.0551, 0.9733], ["O", 0.9494, 0.2152, 0.706], ["O", 0.7234, 0.1256, 0.8768], ["B", 0.7532, 0.013, 0.7874], ["O", 0.706, 0.7309, 0.8504], ["B", 0.6127, 0.6492, 0.7607], ["O", 0.0394, 0.5336, 0.9626], ["O", 0.2411, 0.1228, 0.8907], ["B", 0.5944, 0.0986, 0.8865], ["O", 0.0842, 0.661, 0.9228], ["Ba", 0.314, 0.4097, 0.6263], ["Ba", 0.5077, 0.4822, 0.8418], ["B", 0.776, 0.4229, 0.8196], ["O", 0.1866, 0.9132, 0.6807], ["O", 0.4743, 0.9823, 0.59], ["Ba", 0.2365, 0.367, 0.733], ["O", 0.6415, 0.3959, 0.8183], ["Ba", 0.8633, 0.3599, 0.9124], ["Ba", 0.5252, 0.8586, 0.8392], ["B", 0.5692, 0.6396, 0.9051], ["O", 0.0684, 0.2058, 0.6177], ["O", 0.9823, 0.0091, 0.5902], ["O", 0.032, 0.5169, 0.8518], ["O", 0.3963, 0.5947, 0.8118], ["B", 0.0234, 0.1653, 0.9533], ["O", 0.3193, 0.2008, 0.7616], ["B", 0.9725, 0.1237, 0.6], ["Ba", 0.665, 0.9642, 0.9269], ["Ba", 0.2493, 0.832, 0.7748], ["O", 0.7003, 0.7499, 0.8976], ["O", 0.3887, 0.6779, 0.964], ["O", 0.2581, 0.5668, 0.6523], ["Ba", 0.2386, 0.5045, 0.9239], ["O", 0.7729, 0.1319, 0.669], ["Ba", 0.2059, 0.8372, 0.8787], ["B", 0.6172, 0.6674, 0.599], ["O", 0.0, 0.0342, 0.963], ["B", 0.1362, 0.5211, 0.8693], ["O", 0.6459, 0.7823, 0.9639], ["O", 0.958, 0.6728, 0.7708], ["B", 0.1269, 0.7882, 0.6987], ["O", 0.3503, 0.9259, 0.6303], ["O", 0.7409, 0.5093, 0.9259], ["O", 0.0271, 0.0073, 0.683], ["B", 0.0706, 0.9237, 0.6908], ["O", 0.7583, 0.4864, 0.7444], ["Ba", 0.1291, 0.9997, 0.6334], ["O", 0.5265, 0.5365, 0.5891], ["O", 0.9051, 0.4396, 0.5903], ["B", 0.5114, 0.6641, 0.9554], ["B", 0.7797, 0.76, 0.873], ["O", 0.8595, 0.1397, 0.5914], ["O", 0.3915, 0.2113, 0.5896], ["B", 0.5161, 0.2743, 0.6018], ["Ba", 0.6351, 0.9677, 0.6287], ["O", 0.5222, 0.2926, 0.6284], ["Ba", 0.6064, 0.4934, 0.7036], ["O", 0.9328, 0.7498, 0.6327], ["O", 0.7363, 0.044, 0.7643], ["O", 0.6345, 0.328, 0.6697], ["Ba", 0.9231, 0.2276, 0.8428], ["O", 0.7824, 0.9914, 0.8105], ["O", 0.1133, 0.7436, 0.8314], ["O", 0.9362, 0.173, 0.936], ["O", 0.0906, 0.114, 0.8521], ["O", 0.0861, 0.3966, 0.8825], ["B", 0.5862, 0.8054, 0.6896], ["B", 0.1971, 0.6624, 0.7001], ["Ba", 0.465, 0.0653, 0.6926], ["Ba", 0.8856, 0.9629, 0.7323], ["O", 0.6499, 0.3258, 0.5888], ["O", 0.4743, 0.978, 0.8805], ["Ba", 0.9259, 0.8043, 0.9283], ["B", 0.8298, 0.7017, 0.6152], ["O", 0.1438, 0.2873, 0.9626], ["Ba", 0.5869, 0.1877, 0.7838], ["O", 0.2318, 0.7783, 0.7158]]}, "definitions": "The barrier for holes is the channel's valence edge less the insulator's, and that for electrons is the insulator's conduction edge less the channel's. By our own rule, the glass's valence edge passes over one filled level for every 20 anions, which in oxides usually puts it 0.2 to 0.7 eV under the highest, and with nitrogen can put it further. Its conduction edge passes over up to as many empty levels that are spread over fewer than ten atoms.", "run_times": ["r²SCAN and HSE06 on the channel's crystal (4 atoms): 11 s on 16 vCPUs (Intel Xeon).", "melt, quench and vibrations of the glass with PET-MAD, 6 runs (115 atoms): 2,493 to 4,988 s each on 4 vCPUs (AMD EPYC).", "r²SCAN relaxation of the glass in the DFT code, 6 runs (115 atoms): 607 to 1,363 s each on 16 vCPUs (Intel Xeon).", "levels of the glass in the DFT code, once with HSE06 and twice with dielectric-dependent PBE0, 6 runs (115 atoms): 420 to 1,497 s each on 16 vCPUs (Intel Xeon).", "melt and quench of the insulator on the channel with PET-MAD, 10 runs (292 atoms): 1,234 to 1,642 s each on 16 vCPUs (AMD EPYC).", "r²SCAN relaxation of the stack in the DFT code, 10 runs (382 atoms): 577 to 1,642 s each on 16 vCPUs (Intel Xeon)."]}